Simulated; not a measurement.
{"formula": "CuGaTiTe3", "space_group": "P2_1/m", "property": "Bader charges", "method": {"name": "r²SCAN+rVV10, with Bader's analysis of the density", "program": "our DFT code", "known_error": "In our tests on over 100 crystals, our DFT code's and VASP's mean charges of an element differed by 0.01 e in the median, and by about 0.3 e at most, in perchlorates, where our DFT code's match a calculation with all the electrons."}, "notes": ["Sites are numbered by element in the order of the structure's list, and are given only where an element's atoms differ by 0.05 e or more.", "A Bader charge is not an oxidation state: in a salt it's usually smaller, and in an alloy it also counts how the atoms share the space.", "Our own script averages the atoms' charges, and gives any maximum of the density on a bond between two like atoms of a non-metal or metalloid to those atoms.", "Electrons between the atoms, as in an electride, count as an atom's unless the density has a maximum there.", "The values leave out spin–orbit coupling.", "The remaining notes are on the crystal's structure and ground state.", "r²SCAN+rVV10 puts Cu's and Ag's filled d levels too high, so such a compound's gap is typically 0.6 to 1.1 eV too narrow, and can close."], "structure": {"cell": {"a": 8.272, "b": 3.919, "c": 9.573, "beta": 107.98}, "sites": [["Cu", "2e", 0.0793, 0.25, 0.0908], ["Ga", "2e", 0.2401, 0.25, 0.7546], ["Ti", "2e", 0.7036, 0.25, 0.6802], ["Te", "2e", 0.0781, 0.25, 0.3585], ["Te", "2e", 0.5552, 0.25, 0.3656], ["Te", "2e", 0.7428, 0.25, 0.9696]], "relaxed_in": "r²SCAN+rVV10", "starting_structure": "a calculated one from the Alexandria database"}, "values": {"mean_charges_e": {"Cu": 0.13, "Ga": 0.49, "Ti": 1.48, "Te": -0.7}, "charges_of_unlike_sites_e": {"Te1": -0.72, "Te2": -0.8, "Te3": -0.58}, "mean_basin_volumes_Å3": {"Cu": 14.2, "Ga": 21.3, "Ti": 11.1, "Te": 33.6}}, "ground_state": {"method": "r²SCAN+rVV10", "program": "our DFT code", "energy_above_hull_meV_per_atom": 127, "magnetic_order": "none"}, "run_times": {"this_property": ["Our DFT code, r²SCAN+rVV10 single point with Bader charges (12 atoms, 320 k-points): 30 s on 16 vCPUs (AMD EPYC)."]}}